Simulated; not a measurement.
{"formula": "Li3Ba2TaN4", "space_group": "C2/c", "property": "refractive index and optical absorption", "method": {"name": "r²SCAN by independent particles, moved to HSE06's gap, without excitons, local fields, phonons or spin–orbit coupling", "program": "dft", "known_error": "In our tests on 54 crystals with direct gaps over 1.2 eV, it missed the refractive index measured below the gap by 3% on average, while Abbe numbers were about a quarter too high, and absorption near the edge was often only half the measured."}, "notes": ["The onsets share the error of HSE06's gap. In our tests on 150 semiconductors to which it gave 1 to 4 eV, HSE06 missed the measured gap by 0.3 eV on average, and was up to about 1 eV too narrow in ionic ones.", "Coordinates of k are in the reciprocal axes of the conventional cell.", "The remaining notes are on the crystal's structure and ground state.", "The gap in r²SCAN is typically 20 to 30% too narrow, by our tests."], "structure": {"cell": {"a": 11.253, "b": 5.655, "c": 11.063, "beta": 118.79}, "sites": [["Li", "4e", 0, 0.1142, 0.25], ["Li", "8f", 0.1788, 0.2103, 0.5451], ["Ba", "8f", 0.1514, 0.2794, 0.1107], ["Ta", "4e", 0, 0.6345, 0.25], ["N", "8f", 0.078, 0.1631, 0.6629], ["N", "8f", 0.1373, 0.4276, 0.387]], "relaxed_in": "r²SCAN", "starting_structure": "a calculated one from the Materials Project"}, "values": {"refractive_index_at_long_wavelengths": 2.3, "electronic_permittivity": 5.3, "refractive_index_at_589_nm": 2.41, "refractive_index_at_589_nm_by_polarisation": {"at 15° from a": 2.4, "at 44° from c": 2.4, "along b": 2.45}, "birefringence_at_long_wavelengths": 0.041, "birefringence_at_589_nm": 0.05, "abbe_number": 15, "onset_of_direct_absorption_at_1_per_μm_eV": 3.55, "onset_above_band_gap_eV": 0.14, "onset_of_direct_absorption_at_10_per_μm_eV": 3.77, "direct_absorption_at_589_nm_per_μm": 0, "efficiency_of_an_ideal_solar_cell_0.5_μm_thick_by_direct_absorption_percent": 1.0}, "ground_state": {"method": "r²SCAN", "program": "dft", "energy_above_hull_meV_per_atom": 0, "magnetic_order": "none"}, "notes_on_the_results": {"notes": ["Every transition is moved up by 0.60 eV, which makes the least direct gap 3.54 eV, as in HSE06. The band gap in HSE06 is 3.41 eV, and without phonons nothing is absorbed between the two.", "The transition across r²SCAN's least direct gap, at a point near k = (0, 0.25, 0), is weak: its Kane energy 2|p|²/m is 0.37 eV, as a mean over polarisations. The first transition at that point whose mean Kane energy is 1 eV or more lies 1.91 eV higher.", "Some polarisation reaches 1 per μm at 3.54 eV, and at 3.66 eV all of them do, a spread of 0.12 eV. The first polarisation lies at 22° from a and the last at 40° from c, 79° apart.", "Up to 11 eV, the mean ε₂, smoothed, has a peak of 8.1 at 6.3 eV."]}, "run_times": {"this_property": ["HSE06 single point with band energies (20 atoms, 30 k-points, bands at 8 k-points): 17 s on 16 vCPUs (AMD EPYC).", "r²SCAN single point with independent-particle optics, 2 runs (20 atoms, 64 k-points): 19 s (1 k-point for the optics, 63 empty bands) and 10 min (95 empty bands) on 4 vCPUs (AMD EPYC).", "Together these used 47 vCPU-minutes."]}}